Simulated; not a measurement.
{"formula": "Ti4CSb2", "space_group": "Pbam", "property": "plasma frequency and Fermi velocity", "method": {"name": "r²SCAN", "program": "The DFT code and BoltzTraP2 26.3.1", "known_error": "In our tests on 28 metals, its plasma frequencies missed the measured ones by 13% in the median and were mostly too high, most of all in the magnets Fe and FeSn, at 1.7 and 2.6 times the measured."}, "notes": ["BoltzTraP2 interpolated the bands from 980 irreducible k-points. The sums over the Fermi surface are at 300 K, without spin–orbit coupling. The plasma frequency is Drude's, unscreened. All electrons are taken to have one mean free path λ, which isn't calculated. Correlations that make electrons heavier are left out."], "values": {"plasma_frequency_eV": 2.82, "rms_fermi_velocity_1e5_m_per_s": 2.81, "resistivity_times_mean_free_path_1e-16_ohm_m2": 18.7, "lowest_plasma_frequency_eV": 2.14, "highest_plasma_frequency_eV": 3.58, "resistivity_times_mean_free_path_along_best_axis_1e-16_ohm_m2": 11.3, "resistivity_times_mean_free_path_along_worst_axis_1e-16_ohm_m2": 31.5}, "structure": {"cell": {"a": 7.03, "b": 10.153, "c": 3.375}, "sites": [["Ti", "4g", 0.1273, 0.1822, 0], ["Ti", "4h", 0.1739, 0.9348, 0.5], ["C", "2a", 0, 0, 0], ["Sb", "4h", 0.0646, 0.6519, 0.5]], "relaxed_in": "r²SCAN", "starting_structure": "a calculated one from the Alexandria database"}, "ground_state": {"method": "r²SCAN", "program": "dft", "energy_above_hull_meV_per_atom": 53, "magnetic_order": "none"}, "notes_on_the_results": {"notes": ["The plasma frequency is 3.58 eV along c, 2.54 along a and 2.14 along b, with a root mean square of 2.82. On their own k-mesh, these sums have 0.66 states per eV and atom at the Fermi level.", "The resistivity times λ is 11.3 × 10⁻¹⁶ Ω m² along c, 25.0 along a and 31.5 along b, with a harmonic mean of 18.7."]}, "run_times": {"this_property": ["r²SCAN single point with band energies, 7 runs (14 atoms, 192 k-points): from 19 s (bands at 66 k-points) to 66 s (bands at 980 k-points) on 16 vCPUs (Intel Xeon), summing to 3.9 min.", "BoltzTraP2, band interpolation and Boltzmann transport, 4 runs (14 atoms): from 2 s (10 bands, 66 irreducible k-points) to 6 s (11 bands, 980 irreducible k-points) on 4 vCPUs (Intel Xeon), summing to 14 s.", "Together these used 64 vCPU-minutes."]}}